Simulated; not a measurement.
{"material": "amorphous In₂O₃", "defect": "Se in place of In", "method": "These results are calculated by density functional theory, in the hybrid HSE06 unless a key names another functional. The film is modelled by 6 periodic cells, with no surface, which were chosen from 8 for a low energy and a wide gap. First the learned potential PET-MAD-S 1.6 quenched them from the melt at about 60 K/ps, with springs to keep hot anions from pairing. r²SCAN then aged each by keeping whichever of over 100 local disturbances lowered it, and r²SCAN+rVV10 relaxed it to zero stress. Plain r²SCAN then relaxed its atoms once more. Each site is a random In atom of a cell. The film only relaxes about the defect, and isn't melted or annealed with it, so an impurity that was there during growth may be bonded otherwise. Our plane-wave PAW DFT code relaxed each charge at fixed volume and spin, first in r²SCAN (500 eV) from distorted starts and from the neighbouring charges' structures, and then in HSE06 (450 eV) from the best of those, at the k-point (¼, ¼, ¼), with Γ too for the band edges. Spin–orbit coupling and zero-point motion are left out. Charged cells have Kumagai and Oba's correction, and vertical levels that of Gake et al., both in our own code, with the film's dielectric constants from perturbation theory in r²SCAN, at Γ in one to three of its cells.", "known_error": "In our tests, mostly on vacancies, H and main-group guests in oxides and nitrides, a site's thermodynamic level in HSE06 moved by 0.05 eV in VASP at the same structures (root mean square), by 0.2 in a cell four times as large, and by 0.2 with 60% more starts, which moved a mean of six sites by 0.1. Most hardly moved, and a few by 1 eV or more. Those starts moved HSE06's vertical levels by 0.4 eV, and formation energies in both HSE06 and r²SCAN by 0.2, apart from two sites in Si₃N₄. Where we compared them, HSE06's gaps of such cells lay from about 1.5 eV under measured ones (SiO₂ and AlN) to about 1 over (Nb₂O₅), so whether a level near an edge is in a real film's gap isn't settled.", "check_against_measurements": "In HSE06, eleven vertical levels in amorphous oxides were 0.9 eV from measured absorption, photoemission and detrapping energies (root mean square), which misses our bar of 0.6, though an absorption also has the attraction that these leave out. The error in a change was 1.2 eV, against 2.1 for predicting none. HSE06's thermodynamic levels in two silicate glasses failed against redox potentials in melts: under 80% of pairs were in order, and changes were worse than predicting none. A melt compensates each charge and these cells don't, and the errors follow the defect's charge, by about 1 eV for each unit.", "warnings": [], "definitions": "A level is the Fermi level at which two relaxed charges are equal in energy, whatever barrier lies between them. A vertical level keeps the atoms of its first charge, and has no attraction between electron and hole. Each method's edges are its own highest filled and lowest empty levels of the same cell with nothing added. They can be tail states, and they and the film's own traps can lie on the miscoordinated atoms that a fast quench leaves. U is the level at which a charge gains an electron less that at which it loses one. It is given only at sites where every carrier is on or beside the defect, and the spin on the Se changes in both steps with no bond between anions made or broken, so its mean needn't be the difference of the mean levels. A carrier counts as spread if under about half of it lies in a sphere of 15 atoms' volume. So small a cell can't hold a shallow, hydrogen-like state. A state with no unpaired electron is spin-restricted. Each method has its own state of each charge, which is the lowest that it found, except that one with a spread carrier has to be 0.7 eV lower to count, and one with a carrier trapped elsewhere 0.5 eV. Charges that weren't tried can be lower, as the film itself can trap further carriers. A bond is any contact within 0.45 Å of the covalent radii's sum that no third atom bridges at over 80°. Formation energies have the Fermi level at the method's own valence edge, and exchange atoms with trigonal Se and tetragonal In. They leave out what the glass itself gained, where undoing the defect shows a gain. If the Se held all the change, its formal valence would be the charge plus 3.", "charges_tried": ["+3", "+2", "+1", "0"], "sites": 6, "levels": [{"charges": "+3/+2", "above_valence_edge_in_hse06_ev": {"mean": 1.55, "standard_deviation": 0.32, "sites": 6}, "below_conduction_edge_in_hse06_ev": {"mean": 0.57, "standard_deviation": 0.31, "sites": 6}, "above_valence_edge_by_site_in_hse06_ev": [1.28, 1.8, 1.91, 1.11, 1.74, 1.47], "above_valence_edge_where_all_carriers_are_on_or_beside_the_defect_in_hse06_ev": {"mean": 1.48, "standard_deviation": 0.29, "sites": 5}, "above_valence_edge_in_r2scan_ev": {"mean": 0.56, "standard_deviation": 0.3, "sites": 6}, "notes_on_hse06": ["At 1 of the 6 sites a carrier lies mainly on the film's atoms beyond the defect's first neighbours at charge +3 and +2, in a trap that the film has anyway or that the defect made."]}, {"charges": "+2/+1", "above_valence_edge_in_hse06_ev": {"mean": 0.47, "standard_deviation": 0.24, "sites": 6}, "below_conduction_edge_in_hse06_ev": {"mean": 1.65, "standard_deviation": 0.21, "sites": 6}, "above_valence_edge_by_site_in_hse06_ev": [0.46, 0.27, 0.93, 0.51, 0.35, 0.33], "above_valence_edge_where_all_carriers_are_on_or_beside_the_defect_in_hse06_ev": {"mean": 0.38, "standard_deviation": 0.1, "sites": 5}, "above_valence_edge_in_r2scan_ev": {"mean": -0.13, "standard_deviation": 0.21, "sites": 6}, "notes_on_hse06": ["At 1 of the 6 sites a carrier lies mainly on the film's atoms beyond the defect's first neighbours at charge +2, in a trap that the film has anyway or that the defect made."]}, {"charges": "+1/0", "above_valence_edge_in_hse06_ev": {"mean": 3.13, "standard_deviation": 0.06, "sites": 5}, "below_conduction_edge_in_hse06_ev": {"mean": -1.02, "standard_deviation": 0.16, "sites": 5}, "above_valence_edge_by_site_in_hse06_ev": [3.09, 3.18, null, 3.2, 3.04, 3.13], "above_valence_edge_in_r2scan_ev": {"mean": 2.2, "standard_deviation": 0.14, "sites": 5}, "notes_on_hse06": ["At 5 of the 6 sites it lies above the conduction edge, so charge 0 is at best metastable.", "At 1 of the 6 sites there is no value, as a carrier is spread over the cell at charge 0."]}, {"charges": "+3/+1", "above_valence_edge_in_hse06_ev": {"mean": 1.01, "standard_deviation": 0.22, "sites": 6}, "below_conduction_edge_in_hse06_ev": {"mean": 1.11, "standard_deviation": 0.2, "sites": 6}, "above_valence_edge_by_site_in_hse06_ev": [0.87, 1.04, 1.42, 0.81, 1.04, 0.9], "above_valence_edge_where_all_carriers_are_on_or_beside_the_defect_in_hse06_ev": {"mean": 0.93, "standard_deviation": 0.1, "sites": 5}, "above_valence_edge_in_r2scan_ev": {"mean": 0.21, "standard_deviation": 0.22, "sites": 6}, "notes_on_hse06": ["At 1 of the 6 sites a carrier lies mainly on the film's atoms beyond the defect's first neighbours at charge +3, in a trap that the film has anyway or that the defect made."]}], "vertical_levels": [{"from_charge": "+2", "to_charge": "+3", "above_valence_edge_in_hse06_ev": {"mean": -0.49, "standard_deviation": 0.18, "sites": 5}, "below_conduction_edge_in_hse06_ev": {"mean": 2.6, "standard_deviation": 0.27, "sites": 5}, "above_valence_edge_by_site_in_hse06_ev": [-0.48, -0.35, null, -0.71, -0.63, -0.29], "notes_on_hse06": ["At 5 of the 6 sites it lies within the valence band.", "At 1 of the 6 sites there is no value, as a carrier lay away from the defect, the orbital nearest the gap wasn't the defect's, the changed state wasn't found on it, or a calculation failed. The mean leaves such sites out."]}, {"from_charge": "+2", "to_charge": "+1", "above_valence_edge_in_hse06_ev": {"mean": 1.65, "standard_deviation": 0.14, "sites": 5}, "below_conduction_edge_in_hse06_ev": {"mean": 0.45, "standard_deviation": 0.21, "sites": 5}, "above_valence_edge_by_site_in_hse06_ev": [1.48, 1.53, null, 1.71, 1.8, 1.76], "notes_on_hse06": ["At 1 of the 6 sites there is no value, as a carrier lay away from the defect, the orbital nearest the gap wasn't the defect's, the changed state wasn't found on it, or a calculation failed. The mean leaves such sites out."]}, {"from_charge": "+1", "to_charge": "+2", "above_valence_edge_in_hse06_ev": {"mean": -0.4, "standard_deviation": 0.08, "sites": 2}, "below_conduction_edge_in_hse06_ev": {"mean": 2.55, "standard_deviation": 0.02, "sites": 2}, "above_valence_edge_by_site_in_hse06_ev": [-0.34, null, null, -0.46, null, null], "notes_on_hse06": ["At 2 of the 6 sites it lies within the valence band.", "At 4 of the 6 sites there is no value, as a carrier lay away from the defect, the orbital nearest the gap wasn't the defect's, the changed state wasn't found on it, or a calculation failed. The mean leaves such sites out."]}, {"from_charge": "0", "to_charge": "+1", "above_valence_edge_in_hse06_ev": {"mean": 0.53, "standard_deviation": 0.43, "sites": 5}, "below_conduction_edge_in_hse06_ev": {"mean": 1.58, "standard_deviation": 0.51, "sites": 5}, "above_valence_edge_by_site_in_hse06_ev": [0.56, 0.13, null, 0.95, 0.05, 0.94], "notes_on_hse06": ["At 1 of the 6 sites there is no value, as a carrier lay away from the defect, the orbital nearest the gap wasn't the defect's, the changed state wasn't found on it, or a calculation failed. The mean leaves such sites out."]}], "u_by_charge_in_hse06_ev": {"+2": {"mean": -1.1, "standard_deviation": 0.38, "sites": 5}, "+1": {"mean": 2.74, "standard_deviation": 0.11, "sites": 5}}, "states_in_hse06": [{"charge": "+3", "sites_by_where_its_carriers_lie": {"on or beside the defect": 5, "some trapped elsewhere in the film": 1}, "sites_where_it_is_the_lowest_of_the_charges_tried_somewhere_in_the_gap": 6, "sites_by_unpaired_electrons": {"0": 6}, "sites_with_a_new_bond_between_anions": {"O–O": 1}, "the_guests_spin_and_bonds_are_of": "the 5 of these sites with no carrier elsewhere", "bonds_of_the_added_Se": {"O": {"mean_number": 5.4, "mean_length_angstrom": 1.78}}, "formation_energy_in_r2scan_ev": {"mean": 1.37, "standard_deviation": 0.64, "sites": 6}}, {"charge": "+2", "sites_by_where_its_carriers_lie": {"on or beside the defect": 5, "some trapped elsewhere in the film": 1}, "sites_where_it_is_the_lowest_of_the_charges_tried_somewhere_in_the_gap": 0, "sites_by_unpaired_electrons": {"1": 6}, "sites_by_element_with_most_spin": {"O": 4, "Se": 2}, "the_guests_spin_and_bonds_are_of": "the 5 of these sites with no carrier elsewhere", "spin_on_the_added_Se_where_the_state_has_unpaired_electrons": {"mean": 0.22, "standard_deviation": 0.03, "sites": 5}, "bonds_of_the_added_Se": {"O": {"mean_number": 4.4, "mean_length_angstrom": 1.85}}, "formation_energy_in_r2scan_ev": {"mean": 1.93, "standard_deviation": 0.56, "sites": 6}}, {"charge": "+1", "sites_by_where_its_carriers_lie": {"on or beside the defect": 6}, "sites_where_it_is_the_lowest_of_the_charges_tried_somewhere_in_the_gap": 6, "sites_by_unpaired_electrons": {"0": 6}, "bonds_of_the_added_Se": {"O": {"mean_number": 3.2, "mean_length_angstrom": 1.76}}, "formation_energy_in_r2scan_ev": {"mean": 1.8, "standard_deviation": 0.45, "sites": 6}}, {"charge": "0", "sites_by_where_its_carriers_lie": {"on or beside the defect": 5, "some spread over the cell": 1}, "sites_where_it_is_the_lowest_of_the_charges_tried_somewhere_in_the_gap": 0, "sites_by_unpaired_electrons": {"1": 5}, "sites_by_element_with_most_spin": {"Se": 5}, "spin_on_the_added_Se_where_the_state_has_unpaired_electrons": {"mean": 0.59, "standard_deviation": 0.03, "sites": 5}, "bonds_of_the_added_Se": {"O": {"mean_number": 2.2, "mean_length_angstrom": 1.78}}, "formation_energy_in_r2scan_ev": {"mean": 4.01, "standard_deviation": 0.56, "sites": 5}}], "film": {"cells": 6, "atoms_in_a_cell": {"In": 42, "O": 63}, "atoms_of_all_its_cells_by_number_of_bonds_in_r2scan": {"In": {"4": 3, "5": 90, "6": 153, "7": 6}, "O": {"3": 90, "4": 288}}, "density_in_r2scan_rvv10_g_per_cm3": 7.04, "static_dielectric_constant_in_r2scan": 15.31, "electronic_dielectric_constant_in_r2scan": 4.63, "gap_in_hse06_ev": 2.12, "gap_in_r2scan_ev": 1.12, "cells_found_to_trap_one_hole_stably_with_nothing_added_in_hse06": "6 of 6", "level_of_that_hole_above_valence_edge_in_hse06_ev": {"mean": 0.68, "standard_deviation": 0.09, "sites": 6}, "cells_found_to_trap_one_electron_stably_with_nothing_added_in_hse06": "0 of 6"}, "run_times": ["a batch of r²SCAN relaxations in our DFT code, 126 runs (105 atoms): 16 to 1,177 s each on 16 vCPUs (AMD EPYC, Intel Xeon).", "a batch of r²SCAN single points in our DFT code, 6 runs (105 atoms): 11 to 14 s each on 16 vCPUs (AMD EPYC).", "a batch of HSE06 relaxations in our DFT code, 48 runs (105 atoms): 82 to 1,270 s each on 16 vCPUs (AMD EPYC).", "a batch of HSE06 single points in our DFT code, 11 runs (105 atoms): 35 to 790 s each on 16 vCPUs (AMD EPYC)."]}